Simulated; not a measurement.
{"formula": "AuCrO4", "space_group": "P2_1/m", "property": "altermagnetism and spin splitting", "method": {"name": "r²SCAN+U (U = 1 eV on Cr)", "program": "dft", "known_error": "Its classing of a given order agreed with a second analysis for all 137 antiferromagnets in our tests, so it is as sure as the calculated order and structure."}, "notes": ["These values belong to the calculated collinear order, which may well not be the real one, and another order would have others.", "The values leave out spin–orbit coupling.", "The remaining notes are on the crystal's structure and ground state.", "r²SCAN+U can choose the wrong magnetic order, or give one to a crystal that really has none."], "caution": "The crystal's structure or ground state is in some doubt; see the notes after the results.", "structure": {"cell": {"a": 4.864, "b": 7.319, "c": 5.204, "beta": 109.3}, "sites": [["Au", "2a", 0, 0, 0], ["Cr", "2e", 0.4028, 0.25, 0.6985], ["O", "2e", 0.364, 0.25, 0.3827], ["O", "2e", 0.7768, 0.25, 0.8964], ["O", "4f", 0.2561, 0.0619, 0.7706]], "relaxed_in": "r²SCAN+U (U = 1 eV on Cr)", "starting_structure": "a calculated one from the Alexandria database"}, "values": {"is_altermagnet": false, "largest_spin_moment_within_a_sphere_μB": 0.13}, "ground_state": {"method": "r²SCAN+U", "program": "dft", "energy_above_hull_meV_per_atom": 86, "magnetic_order": "antiferromagnetic"}, "notes_on_the_results": {"notes": ["In the calculated order, spins are opposed in all of the Au–Au pairs at 3.66 Å and in all at 4.86 Å. The real crystal's pattern can be another.", "It isn't an altermagnet, since a translation takes one spin's atoms to the other's, which makes the two spins' bands the same at every k-point. None of the orders that were searched is one.", "The remaining notes are on the crystal's structure and ground state.", "The crystal's relaxation began in space group Cmcm with 12 atoms in the primitive cell, and didn't keep that symmetry.", "Where a spin is spread over several atoms, as here, the gap in r²SCAN+U was mostly from a tenth to nearly all of HSE06's in our tests."]}}